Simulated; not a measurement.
{"property": "adsorption energy", "adsorbate": "EtCpH", "adsorbate_name": "1-ethylcyclopentadiene", "adsorbate_formula": "C7H10", "surface": "α-cristobalite SiO₂(101) with 4.9 single silanols per nm²", "series": ["Adsorption of the cyclopentadienes on α-cristobalite SiO₂(101) with 4.9 single silanols per nm², changing the alkyl groups", "Adsorption of EtCpH on the metals, nitrides and oxides that meet in selective deposition, changing the surface"], "definition": "The energy of the slab with one adsorbate, less those of the relaxed clean slab and the free adsorbate, so that a negative one means binding. It has no zero-point, thermal or spin–orbit term.", "method": "Plane-wave PAW DFT, with a dipole correction and Gaussian smearing of 0.01 eV, extrapolated to none. r²SCAN+rVV10 relaxed the slabs at a cutoff of 570 eV with the Γ point. rev-vdW-DF2, RPBE-D3, HSE06-D3 and ωB97M-V are self-consistent single points on those structures, at 510 eV (570 for ωB97M-V). D3 is the dftd3 library's, with zero damping for RPBE and Becke–Johnson damping for HSE06. The free adsorbate is in a box, at Γ, relaxed from a conformer that the learned potential OrbMol chose. The DFT code's cutoffs are the middle of a smooth edge, and its single points have its search for lower electronic states. The slab's runs have no spin, and that with the adsorbate was tested for a magnetic state.", "slab": "The slab was cut from the bulk crystal, with two sheets of tetrahedra. Its lowest layers are held at the bulk's places, and their cut bonds are capped with H. Its top was annealed with the learned potential PET-MAD-S 1.6, and r²SCAN+rVV10 then chose among several forms. Its cell has 64 O, 32 Si and 16 H, and one adsorbate on one side, which is 0.61 per nm².", "search": "The learned potential PET-MAD with D3 and another learned potential proposed poses from 240 starts and 54 further moves. DFT took a few steps in 10 trials, and went on to relax 4. The search was for the whole molecule, and didn't look for its reactions, whose products may lie much lower. Starts were put in contact, so a barrier may lie between the gas and a structure here.", "known_errors": "Against 14 measured energies of small molecules on hydroxylated silica, r²SCAN+rVV10 failed our check. It missed them by 0.51 eV on average (95% of their mean), mostly binding too strongly, and changes between like cases by 0.30 eV (326%). The other methods' errors in the energies were 83% in rev-vdW-DF2, 78% in RPBE-D3, 101% in HSE06-D3 and 93% in ωB97M-V. All but one of those cases set a powder against the best site of a small patch of glass, which has deep hollows and strained Si. They leave out additions across a Si–O bond, by a rule made after the first results. On quartz, the one crystal, r²SCAN+rVV10's error was 5%. In 76 adsorptions of molecules on silicon and, less often, its oxide and nitride, mostly weak ones, the mean differences from our values corrected to CCSD(T) were 8% (0.05 eV) for r²SCAN+rVV10, 10% for rev-vdW-DF2, 12% for ωB97M-V, 15% for RPBE-D3 and 17% for HSE06-D3. In 70 random cases, two searches that were at least as thorough as this one differed by over 0.05 eV in five (by up to 1.2 eV, or about 50%), and in a sixth only one of them found a minimum with the molecule whole. So a lower structure is missed in a few per cent or more. In 25 cases, 1.3 to 2 times the area moved the energy by 0.02 eV on average (1%), and 0.19 at most. In 27 cases on nine crystalline faces, a slab half as thick again moved it by 0.01 eV on average (1%) and 0.08 at most, but on rutile TiO₂(110) the thickness moved it by up to 0.3 eV (12%).", "adsorption_energy_eV": {"r²SCAN+rVV10": -0.73, "rev-vdW-DF2": -0.66, "RPBE-D3": -0.69, "HSE06-D3": -0.77, "ωB97M-V": -0.73}, "agreement": "The 5 functionals agree on the sign. They span 0.11 eV, or 15% of r²SCAN+rVV10's value.", "log10_of_the_desorption_rate_per_s": {"about": "Only an estimate, which takes the binding energy for the barrier. Its prefactor of 1e16 per second is assumed, and could be off by two or three powers of ten. Each 0.1 eV of error in the energy is about another, and r²SCAN+rVV10 mostly binds too strongly, so the true rate is probably higher, and may lie outside the range. A reaction may come first.", "150 °C": {"r²SCAN+rVV10": 7, "range_over_the_functionals": [7, 8]}, "300 °C": {"r²SCAN+rVV10": 10, "range_over_the_functionals": [9, 10]}}, "in_r²SCAN+rVV10": {"geometry": {"about": "A bond here is a distance within 0.4 Å of the sum of two covalent radii, or 0.3 Å with H.", "binding": "No atom of it is within bonding distance of the surface, and it has no ordinary hydrogen bond.", "pair_that_comes_nearest_to_a_bond_ang": {"adsorbate C to surface H": 2.1}, "height_of_its_lowest_C_over_the_outermost_O_ang": 1.45, "largest_move_in_the_slab_but_for_H_ang": {"O": 0.39}, "shortest_distance_to_its_periodic_images_ang": 6.03}, "parts_of_the_energy_eV": {"straining_the_slab": 0.13, "straining_the_adsorbate": 0.01, "between_its_periodic_images_without_the_slab": 0.0, "joining_the_two_in_those_shapes": -0.87}, "rVV10's_term_within_the_whole_eV": -0.32, "bader_charges_e": {"net_on_the_adsorbate's_atoms": 0.07}, "dipole_of_the_free_adsorbate_debye": 0.88, "shift_of_the_vacuum_level_on_adsorption_eV": -0.24, "other_relaxed_structures": [{"binding": "No atom of it is within bonding distance of the surface, and it has no ordinary hydrogen bond.", "energy_from_the_same_zero_eV": -0.69}], "structure": {"about": "In Å, from the slab's nearest atom, with z along the outward normal.", "cell_ang": [[12.857, 0.0, 0.0], [-2.052, 12.692, 0.0], [0.0, 0.0, 29.0]], "adsorbate": ["C -2.74 -1.20 1.42", "C -1.58 -2.11 1.06", "C -0.24 -1.58 1.45", "C 0.06 -0.40 2.06", "C 1.51 -0.29 2.21", "C 2.10 -1.39 1.71", "C 1.05 -2.31 1.19", "H -2.78 -1.02 2.50", "H -2.66 -0.23 0.93", "H -3.69 -1.64 1.12", "H -1.59 -2.30 -0.03", "H -1.72 -3.10 1.51", "H -0.65 0.34 2.39", "H 2.01 0.56 2.67", "H 3.16 -1.61 1.69", "H 1.06 -3.28 1.70", "H 1.20 -2.54 0.13"], "nearest_atoms_of_the_slab": ["H 0.00 0.00 0.00", "H 2.99 0.21 0.00", "O 0.81 -1.72 -2.27", "O -5.62 -2.66 -0.43", "O -0.34 -4.08 -1.76", "O 3.87 -2.91 -0.70", "H 4.76 -2.68 -0.40", "Si 0.71 -3.28 -2.70", "O -1.54 -0.77 -2.57", "O -4.04 -0.92 -1.76", "H -5.42 -3.60 -0.39", "O 0.15 0.46 -0.85", "O 2.18 -3.89 -2.47", "O 3.76 0.72 -0.29", "O -2.92 -4.22 -2.21", "O -1.94 -5.79 -0.41", "Si -1.60 -5.09 -1.85", "Si -0.02 -0.33 -2.25", "Si -5.31 -1.91 -1.85", "Si 3.72 -3.52 -2.20", "O -2.88 1.43 -2.32", "Si -3.02 -0.13 -2.73", "H 0.11 2.79 -0.34"]}}, "orbital_levels_from_the_vacuum_eV": {"about": "A thin slab's edges differ from a thick crystal's, and may be those of either face. An empty level within 1.2 eV of the vacuum is left out.", "r²SCAN+rVV10": {"clean_slab_over_the_whole_zone": {"highest_filled": -8.31, "lowest_empty": -1.59}, "free_adsorbate": {"highest_filled": -5.13}, "with_the_adsorbate_on_the_mesh": {"highest_filled": -5.81, "lowest_empty": -1.8, "shares_of_those_on_the_adsorbate": [0.92, 0.93]}}, "HSE06": {"clean_slab_over_the_whole_zone": {"highest_filled": -9.17, "lowest_empty": -1.4}, "free_adsorbate": {"highest_filled": -5.62}, "with_the_adsorbate_on_the_mesh": {"highest_filled": -6.28, "lowest_empty": -1.42, "shares_of_those_on_the_adsorbate": [0.92, 0.93]}}}, "runs_below": "They are those on the slab with its adsorbate, and any that ran out of memory. The references' had like inputs, and are left out with their warnings. The first steps were stopped after six on purpose, which the DFT code can call a failure.", "run_times": ["relaxations with a learned potential, and not DFT (129 atoms): 65 s on one shared H100.", "search for poses with the learned potential PET-MAD-S 1.6.0 and D3 (129 atoms): 2,300 s on 16 vCPUs (AMD EPYC).", "r²SCAN+rVV10 first steps from several poses in the DFT code, 3 runs (129 atoms): 210 to 441 s each on 8 vCPUs (AMD EPYC).", "r²SCAN+rVV10 relaxation, 4 runs (129 atoms): 30 to 212 s each on 8 vCPUs (AMD EPYC, Intel Xeon).", "r²SCAN+rVV10 single point, 2 runs (129 atoms): 258 to 462 s each on 8 vCPUs (AMD EPYC).", "rev-vdW-DF2 and RPBE single points (129 atoms): 65 s on 8 vCPUs (AMD EPYC).", "HSE06 single point (129 atoms): 11 s on one H200.", "ωB97M-V single point (129 atoms): 18 s on one H200."]}